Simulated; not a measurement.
{"material": "amorphous Si₆₂Mg₁₇Y₁₁B₁₀ oxynitride with 20% N", "nominal_atomic_percent": {"B": 3.89, "Mg": 6.62, "N": 12.21, "O": 48.85, "Si": 24.14, "Y": 4.28}, "how_its_cells_were_made": "The learned potential PET-MAD-S 1.6 cooled 6 melts of about 100 atoms (starting temperature 4100 to 4400 K) at 110 to 120 K/ps, with its pressure corrected to DFT's, to 45% of their starting temperature, and then to 300 K in a few ps. VASP, in r²SCAN+rVV10 without spin, then relaxed each glass's atoms and volume at 0 K. Springs kept the hot anions from pairing. So fast a quench leaves more disorder than a real glass has, and the composition may really crystallise or unmix.", "caution": "Some of these results are doubtful; see the notes after them.", "cell": "Number 2 of 6. One cell's values scatter about the glass's.", "atoms_in_the_cell": {"B": 4, "Mg": 6, "N": 12, "O": 48, "Si": 24, "Y": 4}, "structure": {"method": "A learned potential's quench, last relaxed in r²SCAN+rVV10 by our DFT code.", "cubic_cell_side_angstrom": 10.821, "positions_angstrom": {"B": [[6.42, 8.23, 4.81], [2.63, 7.97, 9.09], [6.06, 4.18, 4.75], [8.43, 3.8, 8.37]], "Mg": [[5.14, 2.23, 2.24], [9.38, 0.62, 7.98], [1.09, 0.52, 9.32], [7.01, 5.09, 6.86], [2.13, 6.58, 7.07], [4.04, 10.77, 3.92]], "N": [[7.02, 3.71, 8.67], [2.98, 9.11, 1.01], [9.36, 2.67, 8.51], [2.27, 4.37, 3.02], [3.89, 8.16, 9.48], [3.31, 6.54, 2.37], [8.97, 5.04, 7.87], [5.2, 4.69, 5.84], [1.71, 2.59, 5.29], [2.98, 10.81, 9.38], [1.41, 7.84, 8.61], [7.49, 10.21, 1.75]], "O": [[2.77, 3.13, 9.9], [5.14, 10.37, 7.9], [7.58, 0.16, 4.47], [0.34, 8.46, 0.19], [0.36, 4.31, 9.55], [3.03, 6.16, 5.12], [7.54, 0.47, 7.09], [9.87, 3.7, 5.05], [0.81, 10.81, 4.88], [9.51, 7.56, 9.07], [8.55, 4.32, 2.72], [0.28, 1.96, 10.53], [0.94, 2.15, 2.45], [5.36, 10.06, 10.68], [5.61, 3.3, 3.87], [3.61, 8.91, 3.73], [7.45, 7.13, 7.26], [5.2, 2.11, 10.66], [1.06, 0.02, 0.82], [6.26, 9.17, 5.85], [0.44, 6.03, 6.23], [2.28, 5.38, 0.14], [7.4, 4.49, 5.01], [2.22, 4.91, 8.05], [9.57, 1.05, 1.62], [5.38, 8.4, 1.84], [9.25, 3.61, 0.36], [9.58, 9.87, 3.41], [4.37, 1.96, 7.83], [5.08, 0.24, 2.3], [3.38, 1.85, 3.49], [7.99, 0.75, 10.23], [7.33, 2.19, 1.6], [5.68, 7.09, 4.79], [6.88, 4.56, 0.62], [4.1, 3.86, 1.26], [7.32, 8.47, 3.82], [7.15, 6.32, 9.56], [10.48, 10.01, 8.94], [2.81, 0.39, 6.55], [10.72, 8.38, 5.19], [4.89, 4.72, 9.79], [0.46, 1.27, 7.32], [5.28, 0.75, 5.38], [1.01, 9.09, 2.79], [0.84, 6.54, 3.69], [4.24, 7.01, 7.04], [9.23, 6.2, 4.48]], "Si": [[3.76, 0.43, 7.95], [10.67, 6.77, 4.95], [5.82, 9.92, 1.45], [8.09, 0.81, 1.0], [1.97, 4.53, 9.58], [2.33, 5.95, 3.66], [2.0, 2.74, 3.57], [3.76, 9.64, 10.35], [1.38, 1.06, 5.99], [8.43, 6.54, 8.43], [10.13, 3.13, 9.92], [4.26, 3.37, 10.49], [3.01, 5.04, 1.57], [7.99, 9.89, 3.36], [0.27, 1.34, 1.26], [4.59, 6.25, 5.67], [6.51, 4.83, 9.86], [6.65, 0.0, 5.8], [0.0, 8.48, 9.38], [8.0, 3.69, 1.37], [3.8, 8.22, 2.3], [0.16, 9.55, 4.09], [8.86, 4.62, 4.27], [1.31, 9.28, 1.21]], "Y": [[4.12, 2.61, 5.7], [0.09, 3.91, 6.92], [5.67, 8.27, 8.06], [6.37, 1.42, 8.93]]}}, "density": {"method": "The volume that VASP's r²SCAN+rVV10 gave after the learned potential's quench.", "known_error": "It was 4% from the measured density (root mean square) in 45 oxide glasses and dense films.", "g_per_cm3": 2.82}, "thermal_conductivity": {"method": "Calculated by the harmonic theory of Allen and Feldman, in r²SCAN+rVV10 without spin, by our plane-wave PAW DFT code. That relaxed the cell's atoms again at its volume, to 0.003 eV/Å, and found its force constants by perturbation theory, at 500 eV and Γ. They were interpolated to 4×4×4 wavevectors, with the long-ranged forces of the Born charges. A mode's diffusivity sums its couplings to the others by the heat flux, and we gave that sum's delta function a Gaussian's standard deviation of 1.5 meV, which is four spacings of the lower half of the modes. The modes have Bose–Einstein statistics, and the structure is frozen at every temperature. Anharmonicity, the long free paths of sound waves, any electrons' heat and a film's interfaces are left out.", "known_error": "It usually reads low, and it failed its check on films. For about 55 bulk oxide glasses at room temperature, it gave a median 0.8 of the measured value, and 0.65 to 1.1 for eight in ten. About a quarter of those were measured as diffusivities, which we multiplied by our own heat capacities. For 19 oxide and nitride films the median was 0.8 too, but that range was 0.5 to 1.6, and it predicted the changes between one laboratory's films no better than assuming none. In–Zn and In–Ga–Zn oxides read 0.45 to 0.75, and no oxide of Hf or Zr could be checked. Other temperatures are nearly unchecked, and the cold values can be much lower still, as Si₃N₄'s was at 100 K.", "at_300_k_w_per_m_k": 0.917, "along_x_y_and_z_at_300_k_w_per_m_k": [1.07, 0.816, 0.861], "by_temperature_w_per_m_k": {"100 K": 0.444, "150 K": 0.629, "200 K": 0.757, "250 K": 0.849, "300 K": 0.917, "400 K": 1.01, "500 K": 1.06, "600 K": 1.1}}, "dielectric_response": {"method": "Perturbation theory in r²SCAN+rVV10 by our DFT code, on a shifted 2×2×2 mesh, with the ions' part from the harmonic modes at Γ. One soft mode can dominate that part in a cell.", "known_error": "These weren't themselves checked against measurements. In 356 oxide cells both constants were a median 2% above those of a method in VASP, whose static constant erred by about 25% against measured oxides. That one was 1.6 to 1.8 times too high for five of nine films with much La or Zr, and only 0.4 to 0.6 of the four highest measured constants, those of Nb₂O₅, SrTa₂O₆, LaLuO₃ and a bismuth borate.", "electronic_dielectric_constant": 2.74, "static_dielectric_constant": 6.52, "mean_born_charges_e": {"B": 1.83, "Mg": 2.04, "N": -2.07, "O": -1.79, "Si": 3.22, "Y": 3.51}}, "notes_on_the_results": {"caution": ["In this cell, as last relaxed in r²SCAN+rVV10 by our DFT code, boron has only two neighbours within 2 Å at 1 of 4 sites. The learned potential's fast quench often leaves such atoms, which a real glass needn't have. In r²SCAN+rVV10, cells with them typically have a harmonic mode at 1,800 to 2,100 cm⁻¹, which cells without them lack."]}, "run_times": ["r²SCAN+rVV10 relaxation, perturbation theory with a field and Allen–Feldman sums in our DFT code (98 atoms): 560 s on 16 vCPUs (AMD EPYC)."]}